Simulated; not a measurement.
{"formula": "In2AlCrSe6", "space_group": "C2/c", "property": "effective masses", "method": {"name": "r²SCAN without spin–orbit coupling or phonons, as the bare bands' conductivity masses, averaged over each edge's carriers at 300 K", "program": "The DFT code and BoltzTraP2 26.3.1", "known_error": "We have no test on magnets, whose masses depend strongly on the functional."}, "notes": ["A carrier's mass is the harmonic mean over directions.", "The distance to the next band is the least at one k-point, among the states within 0.1 eV of the edge.", "Spin–orbit coupling on its heavy atoms can change the masses markedly.", "The moments are held in their order, which a real crystal may have lost at 300 K. Another order, even of nearly the same energy, can halve or double a heavy mass.", "The remaining notes are on the crystal's structure and ground state.", "r²SCAN can choose the wrong magnetic order, or give one to a crystal that really has none."], "caution": "The crystal's structure or ground state is in some doubt; see the notes after the results.", "structure": {"cell": {"a": 12.681, "b": 11.6, "c": 6.72, "beta": 99.46}, "sites": [["In", "8f", 0.179, 0.0975, 0.2906], ["Al", "4e", 0, 0.7494, 0.25], ["Cr", "4e", 0, 0.4159, 0.25], ["Se", "8f", 0.1055, 0.4165, 0.614], ["Se", "8f", 0.1176, 0.2788, 0.0874], ["Se", "8f", 0.1302, 0.1046, 0.6455]], "relaxed_in": "r²SCAN", "starting_structure": "a calculated one from the Alexandria database"}, "values": {"electron_mass_mₑ": 1.4, "electron_masses_by_direction_mₑ": {"at 9° from the normal to the ab plane": 1.0, "at 9° from a": 1.6, "along b": 2.2}, "electron_density_of_states_mass_mₑ": 1.9, "effective_density_of_conduction_states_at_300_K_per_cm3": 6.7e+19, "distance_to_the_next_conduction_band_of_its_spin_eV": 0.16, "hole_mass_mₑ": 0.9, "hole_masses_by_direction_mₑ": {"along b": 0.62, "at 4° from a": 0.67, "at 4° from the normal to the ab plane": 4.9}, "hole_density_of_states_mass_mₑ": 1.3, "effective_density_of_valence_states_at_300_K_per_cm3": 3.9e+19, "distance_to_the_next_valence_band_of_its_spin_eV": 0.03}, "ground_state": {"method": "r²SCAN", "program": "dft", "energy_above_hull_meV_per_atom": 78, "magnetic_order": "antiferromagnetic"}, "notes_on_the_results": {"notes": ["The magnetic cell is twice as large as the crystal's primitive cell. That folds the bands, so the next band can be the same one, brought from another wavevector.", "The remaining notes are on the crystal's structure and ground state.", "Without a U, the gap in r²SCAN of a compound with moments on an open d shell can be several times too narrow."]}, "run_times": {"this_property": ["r²SCAN single point with band energies, 9 runs (40 atoms, 48 k-points, spin-polarised): from 40 s (bands at 1 k-point) to 6.2 min (bands at 265 k-points) on 16 vCPUs (AMD EPYC), summing to 35 min.", "BoltzTraP2, band interpolation and Boltzmann transport (40 atoms, 14 bands, 651 irreducible k-points): 13 s on 4 vCPUs (AMD EPYC).", "Together these used 9.4 vCPU-hours."]}}